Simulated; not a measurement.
{"formula": "Sn4SeS3", "space_group": "Pm", "property": "dielectric response", "method": {"name": "r²SCAN perturbation theory for the field, and r²SCAN+rVV10 finite displacements for the vibrations, at 0 K", "program": "dft", "known_error": "In our tests against measurements, in r²SCAN, electronic permittivities of main-group and closed-shell compounds were typically 4% too high (65 crystals), and static ones from 20 to 40 were 16% off (20, mostly measured at room temperature)."}, "notes": ["In our tests on crystals that have gaps under 1.5 eV and no Pb or Bi, the electronic permittivity was up to 40% off.", "The indices and the reflectance, at normal incidence, hold well below the gap and above the vibrations, and the polarisability is by Clausius and Mossotti's relation. A single permittivity is a mean over directions, and the single index and the reflectance follow from the mean electronic permittivity. The principal indices are listed lowest first, and the birefringence is their spread.", "Tensors have x along a and y in the plane of a and b, and a Born tensor is that of the atom at its site's listed position, with a row for each direction of the field. An element's sites are numbered in the structure's order.", "The listed frequencies are harmonic, at Γ and transverse, with each degenerate set given once. Stability away from Γ wasn't calculated.", "The static permittivity is for a cell that keeps its shape, so it leaves out any part from a piezoelectric strain.", "The values leave out spin–orbit coupling."], "caution": "Some of these results are doubtful; see the notes after them.", "values": {"static_permittivity": 28.6, "electronic_permittivity": 13.1, "ionic_permittivity": 15.5, "refractive_index": 3.63, "principal_refractive_indices": [3.495, 3.623, 3.753], "birefringence": 0.258, "reflectance_below_the_gap": 0.322, "electronic_polarisability_Å3_per_formula_unit": 38.7, "static_permittivity_tensor": [[24.0, 0, -0.6], [0, 33.3, 0], [-0.6, 0, 28.5]], "electronic_permittivity_tensor": [[12.2, 0, 0], [0, 14.1, 0], [0, 0, 13.1]], "born_charges_e": [{"site": "Sn1", "mean": 3.42, "tensor": [[2.8, 0, -0.8], [0, 3.72, 0], [0.04, 0, 3.73]]}, {"site": "Sn2", "mean": 3.52, "tensor": [[2.89, 0, 0.81], [0, 3.64, 0], [-0.07, 0, 4.01]]}, {"site": "Sn3", "mean": 3.62, "tensor": [[3.8, 0, 0.5], [0, 3.99, 0], [-0.23, 0, 3.08]]}, {"site": "Sn4", "mean": 3.44, "tensor": [[2.96, 0, -0.74], [0, 3.65, 0], [0.16, 0, 3.72]]}, {"site": "Se", "mean": -3.56, "tensor": [[-3.56, 0, 0.73], [0, -3.72, 0], [0.64, 0, -3.4]]}, {"site": "S1", "mean": -3.55, "tensor": [[-2.99, 0, -0.68], [0, -3.72, 0], [-0.78, 0, -3.96]]}, {"site": "S2", "mean": -3.44, "tensor": [[-2.96, 0, -0.55], [0, -3.89, 0], [-0.72, 0, -3.48]]}, {"site": "S3", "mean": -3.44, "tensor": [[-2.94, 0, 0.73], [0, -3.67, 0], [0.96, 0, -3.71]]}], "infrared_active_frequencies_cm-1": [40, 45, 57, 58, 69, 70, 84, 90, 97, 133, 145, 155, 174, 194, 198, 206, 209, 226, 233, 234, 280], "permittivity_that_each_adds": [0.12, 0.01, 0.02, 0.0, 0.02, 0.21, 0.38, 0.16, 0.65, 2.91, 2.16, 1.54, 3.08, 0.35, 0.71, 1.46, 0.04, 1.03, 0.17, 0.31, 0.12], "other_optical_frequencies_cm-1": [], "highest_polar_longitudinal_frequency_cm-1": 293}, "structure": {"cell": {"a": 4.498, "b": 3.996, "c": 11.243, "beta": 90.02}, "sites": [["Sn", "1a", 0, 0, 0], ["Sn", "1a", 0.2268, 0, 0.5114], ["Sn", "1b", 0.4645, 0.5, 0.2675], ["Sn", "1b", 0.7296, 0.5, 0.7713], ["Se", "1a", 0.8785, 0, 0.2418], ["S", "1a", 0.3499, 0, 0.7413], ["S", "1b", 0.3758, 0.5, 0.0357], ["S", "1b", 0.8476, 0.5, 0.543]], "relaxed_in": "r²SCAN+rVV10", "starting_structure": "a calculated one from the Open Quantum Materials Database"}, "ground_state": {"method": "r²SCAN+rVV10", "program": "dft", "energy_above_hull_meV_per_atom": 4, "magnetic_order": "none"}, "notes_on_the_results": {"notes": ["Light that passes straight through the layers has indices of 3.495 and 3.753, which differ by 0.258. The least direct gap is only 1.23 eV in r²SCAN+rVV10, whose gaps are usually too narrow, so the electronic permittivity and the figures that grow with it may be too large. In our tests r²SCAN's ε∞ was 7% above measurement in GaAs, but 29% in Cu₂O, whose band edge has d states.", "For a field straight across the layers the static permittivity is 28.5. Of the 15.5 that the ions add to the mean permittivity, 3.08 comes from the vibration at 174 cm⁻¹ (kinetic energy 80% S and 19% Sn), 2.91 from that at 133 cm⁻¹ (64% Se and 33% Sn) and 2.16 from that at 145 cm⁻¹ (56% Se and 38% Sn). The lowest vibration that adds 0.1 or more is at 40 cm⁻¹ (81% Sn and 11% S), and adds 0.12. The polar vibrations' mean frequency, weighted by what each adds and taken over inverse squares, is 139 cm⁻¹.", "The lowest optical vibration's kinetic energy is 81% Sn and 11% S, and the highest one's 81% S and 17% Sn.", "The remaining notes are on the crystal's structure and ground state.", "At its size, the gap in r²SCAN+rVV10 is typically 20 to 40% too narrow, by our tests, and can be under half the real one."]}, "run_times": {"this_property": ["r²SCAN+rVV10 finite-difference Γ-point phonons with their ground state (8 atoms, 100 k-points): 72 s on 16 vCPUs (AMD EPYC).", "r²SCAN DFPT permittivity and Born charges with their ground state (8 atoms, 100 k-points, 440-point k-mesh for the density and further k-points of its own for the field's response): 1.9 min on 16 vCPUs (AMD EPYC).", "Together these used 49 vCPU-minutes."]}}